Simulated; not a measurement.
{"formula": "LiEuGdS3", "space_group": "C2/m", "property": "plasma frequency and Fermi velocity", "method": {"name": "r²SCAN", "program": "The DFT code and BoltzTraP2 26.3.1", "known_error": "In our tests on 28 metals, its plasma frequencies missed the measured ones by 13% in the median and were mostly too high, most of all in the magnets Fe and FeSn, at 1.7 and 2.6 times the measured."}, "notes": ["BoltzTraP2 interpolated the bands from 2150 irreducible k-points. The sums over the Fermi surface are at 300 K, without spin–orbit coupling. The plasma frequency is Drude's, unscreened. All electrons are taken to have one mean free path λ, which isn't calculated. Correlations that make electrons heavier are left out.", "r²SCAN puts europium's filled 4f states too high, so the real crystal may be a semiconductor, with no Fermi surface.", "These are the figures of the magnetic order that is given, and can change much with that order.", "The remaining notes are on the crystal's structure and ground state.", "r²SCAN can make the volume of a compound of divalent Eu 5% too small.", "r²SCAN can choose the wrong magnetic order in a metal."], "caution": "Some of these results are doubtful; see the notes after them.", "structure": {"cell": {"a": 16.961, "b": 3.942, "c": 8.215, "beta": 104.27}, "sites": [["Li", "4i", -0.0014, 0, 0.6982], ["Eu", "4i", 0.3663, 0, 0.9338], ["Gd", "4i", 0.3337, 0, 0.4076], ["S", "2a", 0, 0, 0], ["S", "2d", 0, 0.5, 0.5], ["S", "4i", 0.166, 0, 0.3529], ["S", "4i", 0.176, 0, 0.8265]], "relaxed_in": "r²SCAN", "starting_structure": "a calculated one from the Open Quantum Materials Database"}, "values": {"plasma_frequency_eV": 0.61, "rms_fermi_velocity_1e5_m_per_s": 1.21, "resistivity_times_mean_free_path_1e-16_ohm_m2": 326, "lowest_plasma_frequency_eV": 0.07, "highest_plasma_frequency_eV": 0.75, "resistivity_times_mean_free_path_along_best_axis_1e-16_ohm_m2": 185, "resistivity_times_mean_free_path_along_worst_axis_1e-16_ohm_m2": null}, "ground_state": {"method": "r²SCAN", "program": "dft", "energy_above_hull_meV_per_atom": 0, "magnetic_order": "antiferromagnetic", "kind_of_order_is_decided_in_this_method": false}, "notes_on_the_results": {"notes": ["The plasma frequency is 0.75 eV along b, 0.74 along c and 0.07 normal to the bc plane, with a root mean square of 0.61. On their own k-mesh, these sums have 0.22 states per eV and atom at the Fermi level.", "The resistivity times λ is 185 × 10⁻¹⁶ Ω m² along b, 266 along c and 17000 normal to the bc plane, with a harmonic mean of 326. A product of over 999 isn't given as a value, since it is only rough, and the k-mesh's noise can make it far too low.", "A plasma frequency under 0.2 eV may be mostly the k-mesh's noise.", "In this method it has few carriers, whose number rests on a slight overlap of the bands, so these figures are only rough.", "The remaining notes are on the crystal's structure and ground state.", "The magnetic order is undecided, since the lowest states are too close to rank with confidence.", "r²SCAN puts europium's filled 4f states too high, which often closes a gap. In that functional the crystal's electrons nearly fill whole bands, so the real one may well be a semiconductor."]}, "run_times": {"this_property": ["r²SCAN single point with band energies, 14 runs (24 atoms, 196 k-points, spin-polarised): from 1.7 min (bands at 46 k-points) to 6.7 min (bands at 430 k-points) on 16 vCPUs (Intel Xeon), summing to 48 min.", "BoltzTraP2, band interpolation and Boltzmann transport, 5 runs (24 atoms, 34 bands): from 6 s (46 irreducible k-points) to 42 s (2,150 irreducible k-points) on 4 vCPUs (AMD EPYC), summing to 74 s.", "Together these used 13 vCPU-hours."]}}